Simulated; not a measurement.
{"formula": "Tl2SnS3", "space_group": "C2/m", "property": "relaxed structure and ground state", "method": {"name": "OFR2", "program": "VASP 6.6.1", "in_general": "The crystal is relaxed with density functional theory in VASP, a plane-wave PAW code, using OFR2, a meta-GGA functional that takes the density's Laplacian in place of the orbitals' kinetic energy, with spin. DFT starts from a learned potential's guess (PET-MAD or PET-OMat) where that lies near the starting structure, and from the starting structure too where the guess goes far. A few collinear magnetic orders are tried wherever a moment survives, and the relaxation keeps the starting symmetry unless such an order lowers it. All this is at 0 K, for perfectly ordered crystals, without zero-point energy, spin–orbit coupling, a Hubbard U or long-range dispersion forces. VASP gives the energies, forces and stresses, and our own optimiser moves the atoms and the cell, with the stress corrected for the finite cutoff. In our tests 14 of 17 magnets with up to four atoms gave a result, for 4 to 38 core-hours each, and most larger ones hadn't after three hours on 16 CPUs. Its stress missed its energy's slope by enough to move the volumes of elemental H, Mn and Fe by 4 to 5%, and its forces on Zr were noisy by up to 0.08 eV/Å. Two elements that it doesn't take here converged in it to energies that seem too low by over 0.1 eV per atom, and a compound could do the same.", "caveats": ["Spin–orbit coupling, which is left out, may narrow or close this gap. In our tests on 202 insulators with thallium, pooled over methods from PBE and r²SCAN to hybrids and G₀W₀, it took 0.15 eV off the gap in the median, and up to 1.0.", "In our tests this functional took one or more elements, which it isn't run on, to energies that seem too low by over 0.1 eV per atom. A compound could do the same."]}, "values": {"volume_Å3_per_atom": 27.11, "density_g_per_cm3": 6.37, "formation_energy_eV_per_atom": -0.445, "band_gap_eV": 0.89, "least_direct_gap_eV": 0.89, "magnetic_order": "none"}, "structure": {"cell": {"a": 23.069, "b": 3.842, "c": 7.347, "beta": 92.32}, "sites": [["Tl", "4i", 0.0099, 0, 0.2522], ["Tl", "4i", 0.1596, 0, 0.7719], ["Sn", "4i", 0.3498, 0, 0.7321], ["S", "4i", 0.2171, 0, 0.2715], ["S", "4i", 0.4114, 0, 0.4813], ["S", "4i", 0.4133, 0, 0.9949]], "relaxed_in": "OFR2", "starting_structure": "a measured one from the Crystallography Open Database", "before_relaxation": {"space_group": "C2/m", "cell": {"a": 23.052, "b": 3.837, "c": 7.386, "beta": 94.04}, "sites": [["Tl", "4i", 0.0059, 0, 0.2525], ["Tl", "4i", 0.1636, 0, 0.7875], ["Sn", "4i", 0.3509, 0, 0.7188], ["S", "4i", 0.2141, 0, 0.288], ["S", "4i", 0.4106, 0, 0.472], ["S", "4i", 0.413, 0, 0.9884]]}}, "measured": ["Measured at an unlisted temperature: a = 23.052 Å, b = 3.837 Å, c = 7.386 Å and β = 94.04° (Monatshefte für Chemie 115, 1133, 1984; COD 1540278). The relaxed volume is 0.2% smaller. In the measured cell, the relaxed fractional coordinates put every atom within 0.15 Å of its measured place."], "notes_on_the_results": {"notes": ["Relaxed Tl₂SnS₃: space group C2/m, 12 atoms in the primitive cell, 27.11 Å³ per atom, 6.37 g/cm³", "Neighbours: Tl1 has 8 S at 3.22 to 3.46 Å and 2 Tl at 3.69 and 3.72 Å [TlS₈ cube]. Tl2 has 6 S (2 at 3.10, 2 at 3.11 and 2 at 3.46 Å) [2 more S at 3.85 to 3.96 Å]. Sn has 4 S (1 at 2.37, 1 at 2.38 and 2 at 2.46 Å) [SnS₄ tetrahedron, angles 102 to 113°]. S1 has 2 Sn at 2.46 Å (102° apart) and 2 Tl at 3.46 Å. S2 has 1 Sn at 2.37 Å and 6 Tl (2 at 3.10, 2 at 3.25 and 2 at 3.46 Å). S3 has 1 Sn at 2.38 Å and 6 Tl (2 at 3.11, 2 at 3.22 and 2 at 3.45 Å). The shortest Tl–Sn distance is 3.76 Å and Sn–Sn 3.84 Å.", "Formation energy: −0.445 eV per atom, from hcp Tl (space group P6_3/mmc), grey Sn (space group Fd-3m) and orthorhombic S₈ (space group Fddd).", "Magnetism: no moments survive from a start with parallel spins.", "Band gap (OFR2): 0.89 eV, direct, at Γ. Spin–orbit coupling, which is left out, may narrow or close this gap. In our tests on 202 insulators with thallium, pooled over methods from PBE and r²SCAN to hybrids and G₀W₀, it took 0.15 eV off the gap in the median, and up to 1.0."]}, "run_times": {"this_calculation": ["VASP, OFR2 single point (12 atoms, 25 k-points, spin-polarised, light settings): 5.6 min on 4 vCPUs (AMD EPYC).", "The learned potential PET-OMat, finite-difference Hessian to precondition DFT's relaxation, 2 runs (12 atoms): 10 to 11 s each on 4 vCPUs (AMD EPYC).", "VASP, OFR2 relaxation, 2 runs (12 atoms): 4.5 min (60 k-points, 3 steps) and 5.6 min (36 k-points, 5 steps) on 16 vCPUs (Intel Xeon).", "VASP, OFR2 single point with band energies (12 atoms, 60 k-points, bands at 161 k-points): 12 min on 16 vCPUs (AMD EPYC).", "Together these used 6.2 vCPU-hours."]}}